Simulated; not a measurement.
{"formula": "AcS", "space_group": "Fm-3m", "property": "optical response and colour of a metal", "method": {"name": "r²SCAN+rVV10", "program": "dft", "known_error": "In our tests on 21 metals, its reflectance near 633 nm missed the measured one by 4 percentage points in the median, but by 19 to 28 in copper, TiN and AuAl₂, and in an earlier test by 38 in VN."}, "notes": ["The spectrum is that of independent particles, without local fields or spin–orbit coupling. The free electrons' damping isn't calculated, but taken as 0.1 eV. The transitions between bands are smeared by 0.1 eV, and their lifetimes, which would smooth peaks and dips, are left out.", "A reflectance is a flat surface's at normal incidence, and the colour is that of its mirror reflection in daylight. They and ε are means over polarisations. The film is free-standing and has that mean ε, and the sunlight is AM1.5G. The sphere is far smaller than the wavelength, and a value for a range is a mean over photon energy. The dip is the lowest clear local minimum from 390 to 750 nm, and its place is only rough.", "The lowest plasmon is taken as the first energy at which ε₁ rises through zero with an ε₂ under 2, or under 5 if that zero is sharp. The strongest peak of energy loss can lie far higher."], "values": {"unscreened_plasma_energy_of_free_electrons_eV": 6.14, "lowest_plasmon_eV": 2.79, "interband_onset_eV": 0.46, "width_of_clear_window_above_plasmon_eV": 1.44, "reflectance_percent": {"450 nm": 22, "550 nm": 69, "633 nm": 80, "650 nm": 82}, "permittivity_at_633_nm": {"ε1": -5.3, "ε2": 1.7}, "dip_in_reflectance": {"wavelength_nm": 400, "reflectance_percent": 2}, "interband_ε2": {"0.5 eV": 1.5, "0.75 eV": 3.7, "1 eV": 3.2, "1.25 eV": 2.4, "1.5 eV": 1.8, "2 eV": 1.1, "3 eV": 0.54, "5 eV": 2.6}, "plasmonic_quality_−ε1/ε2_at_633_nm": 3.2, "colour_CIELAB": {"L*": 86, "a*": -6, "b*": 48, "C*": 48}, "sunlight_absorbed_by_an_opaque_piece_percent": 27, "daylight_through_a_10_nm_film_percent": 83, "absorption_of_a_small_sphere_in_water_um2_per_um3": {"400 to 700 nm": 59, "700 to 1350 nm": 4.9}, "mean_interband_ε2_from_800_to_2500_nm": 2.8}, "structure": {"cell": {"a": 6.075}, "sites": [["Ac", "4a", 0, 0, 0], ["S", "4b", 0.5, 0.5, 0.5]], "relaxed_in": "r²SCAN+rVV10", "starting_structure": "a calculated one from the Alexandria database"}, "ground_state": {"method": "r²SCAN+rVV10", "program": "dft", "energy_above_hull_meV_per_atom": 0, "magnetic_order": "none"}, "notes_on_the_results": {"notes": ["With the transitions between bands, the lowest plasmon lies at 2.79 eV, where the mean ε₁ rises through zero and ε₂, with the free electrons' part, is 0.81.", "Up to 8 eV, the mean ε₂ of the transitions between bands has local peaks of 3.8 at 0.8 eV, 8.5 at 6.5 eV and 9.6 at 7.4 eV. It first reaches 1 at 0.46 eV. It stays under 1 from the plasmon up to 4.23 eV, which is a clear window of 1.44 eV.", "Between 0.5 and 5 eV, a small sphere of it in water absorbs with its most prominent peak at 2.18 eV, where its cross-section for each volume is 167 μm² per μm³ and ε is −3.4 + 1.4i. The sphere's plasmon needs ε₁ near −3.5 and a small ε₂."]}, "run_times": {"this_property": ["r²SCAN+rVV10 single point with independent-particle optics (2 atoms, 1,024 k-points, 29 empty bands, k·p interpolation between the k-points): 12 s on 4 vCPUs (AMD EPYC)."]}}